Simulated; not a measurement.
{"formula": "LiNpCu2P2", "space_group": "P-3m1", "property": "relaxed structure and formation energy", "method": {"name": "r²SCAN", "program": "dft", "known_error": "On compounds of Pa to Cm in our tests, with or without rVV10, it missed over 50 measured formation enthalpies by 0.07 to 0.08 eV per atom and 147 volumes by 2.2% on average."}, "notes": ["A learned potential took the relaxation's first steps, and DFT finished it. No distortion of lower symmetry was looked for, except any that an order of spins or orbitals brings, so the crystal may be unstable against one.", "The values with spin–orbit coupling rest on a further run, with no atom moved and the spins started along c. All the others leave it out. With Pa to Cm we haven't tested the coupling's effect on the formation energy against measurement, and it can differ much between functionals and between programs.", "The hull is built from a list of measured and predicted phases of these elements, in the same method. Most of those were relaxed by a learned potential and then loosely by DFT, which in a few left the potential's cell as it was.", "In our tests the cohesive energies of 22 transition metals missed by 0.4 eV per atom on average, and a compound carries its elements' errors in proportion.", "In our tests the cohesive energies of Th to Cm missed by up to 1 eV per atom.", "The states at the Fermi level are averaged over about 0.1 eV.", "Our list of phases has no other structure of this formula, so none was compared.", "A partly filled 5f shell has several states in r²SCAN, and a calculation can end in one that is up to 0.1 eV per atom above the lowest, with another gap and another ranking of the magnetic orders. In our tests, r²SCAN's volumes for metals with moments on uranium, plutonium or americium ran from 6% too small to 15% too large.", "The moments on neptunium are the spins alone, without the orbital moment, which opposes the spin and is usually as large or larger. The real moments on neptunium, and their order, may be quite different, and in many such metals they vanish.", "Neptunium has no stable isotope, so this crystal is radioactive.", "r²SCAN can give a metal moments that are too large, or that the real one lacks, and can choose the wrong order."], "structure": {"cell": {"a": 3.986, "c": 6.658}, "sites": [["Li", "1a", 0, 0, 0], ["Np", "1b", 0, 0, 0.5], ["Cu", "2d", "1/3", "2/3", 0.1602], ["P", "2d", "1/3", "2/3", 0.7669]], "relaxed_in": "r²SCAN", "before_relaxation": {"source": "a calculated one, made by putting other elements into a structure from the Materials Project or the Crystallography Open Database and relaxing it with the learned potential PET-OMat", "space_group": "P-3m1", "cell": {"a": 3.977, "c": 6.587}, "sites": [["Li", "1a", 0, 0, 0], ["Np", "1b", 0, 0, 0.5], ["Cu", "2d", "1/3", "2/3", 0.1632], ["P", "2d", "1/3", "2/3", 0.7604]]}}, "values": {"formation_energy_eV_per_atom": -0.831, "energy_above_hull_meV_per_atom": 0, "cohesive_energy_eV_per_atom": 4.25, "band_gap_eV": 0.0, "states_at_fermi_level_per_eV_per_atom": 0.1, "unenhanced_sommerfeld_coefficient_mJ_per_K2_per_mol_of_atoms": 0.23, "density_g_per_cm3": 7.85, "volume_Å3_per_atom": 15.27, "magnetic_order": "ferromagnetic", "kind_of_order_is_decided_in_this_method": true, "net_moment_μB_per_formula_unit": 3.98, "formation_energy_with_spin_orbit_eV_per_atom": -0.805, "band_gap_with_spin_orbit_eV": 0.0, "states_at_fermi_level_with_spin_orbit_per_eV_per_atom": 0.11, "dimensions_of_bonding": 3, "is_polar": false, "nearest_neighbours_Å": {"Cu–P": 2.35, "Li–Cu": 2.54, "Np–P": 2.91}, "neighbours": {"Li": "6 Cu at 2.54 Å and 6 P at 2.78 Å", "Np": "6 P at 2.91 Å and 6 Cu at 3.23 Å [NpP₆ octahedron, angles 87 to 93°]", "Cu": "4 P (3 at 2.35 and 1 at 2.62 Å), 3 Li at 2.54 Å, 3 Cu at 3.14 Å and 3 Np at 3.23 Å [CuP₄ tetrahedron, uneven bonds, angles 102 to 116°]", "P": "4 Cu (3 at 2.35 and 1 at 2.62 Å), 3 Li at 2.78 Å and 3 Np at 2.91 Å"}, "shortest_distances_of_other_pairs_Å": {"Li–Np": 3.33, "Li–Li": 3.99, "Np–Np": 3.99}, "lowest_mixture_of_other_formulas": [{"formula": "NpCu2P2", "space_group": "P-3m1", "share_of_atoms": 0.417, "formation_energy_eV_per_atom": -0.783, "structure_is_by_analogy": true}, {"formula": "Li2CuP", "space_group": "P6_3/mmc", "share_of_atoms": 0.333, "formation_energy_eV_per_atom": -0.636, "structure_is_from": "the Materials Project"}, {"formula": "NpP", "space_group": "Fm-3m", "share_of_atoms": 0.167, "formation_energy_eV_per_atom": -1.476, "structure_is_from": "the Materials Project"}, {"formula": "Cu", "share_of_atoms": 0.083}], "energy_above_that_mixture_meV_per_atom": -47}, "notes_on_the_results": {"notes": ["Through its 6 P, Li shares faces with 2 Np and 6 Cu, edges with 6 Li, and corners with 12 Np and 6 Cu. Through its 6 P, Np shares faces with 2 Li, edges with 6 Np and 6 Cu, and corners with 12 Li and 12 Cu. Through its 4 P, Cu shares faces with 3 Li, edges with 3 Np and 3 Cu, and corners with 3 Li, 6 Np and 6 Cu (Cu–P–Cu 116°).", "The formation energy is relative to bcc Li, α-Np, fcc Cu and black P (measured enthalpies usually start from red P or else from white P, which lies higher).", "The relaxed crystal is itself among the listed phases, one from OQMD.", "Its electrons could fill whole bands, but these overlap the next by at least 0.93 eV. DFT can miss strong correlation in the 5f bands of neptunium, so the real states at the Fermi level may be quite different."]}, "run_times": {"relaxation_and_ground_state": ["The learned potential PET-OMat, first guess at the structure, which DFT may not use (6 atoms): 7 s on 4 vCPUs (Intel Xeon).", "r²SCAN single point, 6 runs (spin-polarised): from 11 s (6 atoms, 144 k-points) to 57 s (6 atoms, 1,176 k-points) on 4 vCPUs, summing to 2.6 min.", "r²SCAN single point, 6 runs (spin-polarised): from 17 s (12 atoms, 588 k-points) to 67 s (24 atoms, 144 k-points, light settings) on 16 vCPUs (Intel Xeon), summing to 4.7 min.", "r²SCAN relaxation (6 atoms, 450 k-points, spin-polarised, 6 steps): 62 s on 16 vCPUs (Intel Xeon).", "r²SCAN single point with band energies (6 atoms, 1,176 k-points, bands at 320 k-points, spin-polarised): 20 s on 16 vCPUs (Intel Xeon).", "r²SCAN single point with band energies (6 atoms, 1,176 k-points, bands at 27 k-points, spin-polarised): 1.7 min on 4 vCPUs (Intel Xeon).", "r²SCAN single point with density of states (6 atoms, 243 k-points, 1,944-point k-mesh for the density of states, spin-polarised): 15 s on 16 vCPUs (Intel Xeon).", "r²SCAN+SOC single point with density of states (6 atoms, 243 k-points, 1,944-point k-mesh for the density of states): 68 s on 16 vCPUs (Intel Xeon).", "Together these used 2.3 vCPU-hours."]}}